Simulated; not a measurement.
{"formula": "NaAgMnTe2", "space_group": "P3m1", "property": "band gap and magnetic moments under pressure", "method": {"name": "r²SCAN+rVV10, from cells of slightly less and more volume with the shape and atoms relaxed, at 0 K", "program": "dft", "known_error": "In our tests of r²SCAN on nine mostly stiff crystals without moments, the gap's dE/d ln V was on average 1.0 eV from the measured one and its dE/dP 7 meV per GPa, though a soft crystal's error per GPa can be many times that, and those tests say nothing of a magnet's slopes."}, "notes": ["The slopes leave out spin–orbit coupling, which can change them.", "The remaining notes are on the crystal's structure and ground state.", "A non-collinear magnetic order, of which none was calculated, may be lower.", "Without a U, the gap in r²SCAN+rVV10 of a compound with moments on an open d shell can be several times too narrow.", "With spin–orbit coupling a gap in r²SCAN+rVV10 is usually too narrow, so it needn't be nearer the real one than the gap without.", "r²SCAN+rVV10 can choose the wrong magnetic order, or give one to a crystal that really has none."], "caution": "Some of these results are doubtful; see the notes after them.", "structure": {"cell": {"a": 4.515, "c": 7.622}, "sites": [["Na", "1a", 0, 0, 0], ["Ag", "1b", "1/3", "2/3", 0.3627], ["Mn", "1c", "2/3", "1/3", 0.5886], ["Te", "1b", "1/3", "2/3", 0.7341], ["Te", "1c", "2/3", "1/3", 0.2306]], "relaxed_in": "r²SCAN+rVV10", "starting_structure": "a calculated one, made by putting other elements into a structure from the Materials Project or the Crystallography Open Database and relaxing it with the learned potential PET-OMat"}, "values": {"gap_slope_with_pressure_meV_per_GPa": -49.3, "gap_slope_with_log_volume_eV": 1.55, "least_direct_gap_slope_with_log_volume_eV": null, "log_moment_slope_with_log_volume": 0.07, "hydrostatic_bulk_modulus_GPa": 31.5}, "ground_state": {"method": "r²SCAN+rVV10", "program": "dft", "energy_above_hull_meV_per_atom": 6, "band_gap_eV": 1.18, "band_gap_with_spin_orbit_eV": 1.01, "magnetic_order": "antiferromagnetic"}, "notes_on_the_results": {"notes": ["With 2% less and more volume (steps of 0.02 in ln V), and the shape and atoms relaxed, in the same magnetic order, the pressure changes by +0.67 and −0.59 GPa, which is a bulk modulus of 31.5 GPa. Each 1% of volume changes a by 0.26% and c by 0.48%.", "The r²SCAN+rVV10 gap changes by −31 meV when squeezed and by +31 meV when stretched, so dE/d ln V is 1.55 eV and dE/dP is −49.3 meV per GPa.", "The least direct gap changes by −8 meV when squeezed and by −1 meV when stretched. Those make no single slope. The squeezed side alone gives a dE/d ln V of 0.40 eV and the stretched side −0.05, and neither counts as a result.", "The integral of the spin density's size, which is 0.98 μB per atom, changes by −0.15% when squeezed and by +0.14% when stretched, so d ln m/d ln V is 0.07."]}, "run_times": {"this_property": ["r²SCAN+rVV10 relaxation in a fixed cell, 7 runs (10 atoms, 144 k-points, spin-polarised): from 23 s (1 step) to 76 s (4 steps) on 16 vCPUs (Intel Xeon), summing to 5.4 min.", "r²SCAN+rVV10 single point with band energies, 3 runs (10 atoms, 144 k-points, spin-polarised): from 21 s (bands at 46 k-points) to 33 s (bands at 59 k-points) on 16 vCPUs (Intel Xeon), summing to 86 s.", "Together these used 1.8 vCPU-hours."]}}